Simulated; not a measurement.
{"formula": "ScHfAg", "space_group": "C2/m", "property": "Bader charges", "method": {"name": "r²SCAN, with Bader's analysis of the density", "program": "our DFT code", "known_error": "In our tests on over 100 crystals, our DFT code's and VASP's mean charges of an element differed by 0.01 e in the median, and by about 0.3 e at most, in perchlorates, where our DFT code's match a calculation with all the electrons."}, "notes": ["A Bader charge is not an oxidation state: in a salt it's usually smaller, and in an alloy it also counts how the atoms share the space.", "Our own script averages the atoms' charges, and gives any maximum of the density on a bond between two like atoms of a non-metal or metalloid to those atoms.", "Electrons between the atoms, as in an electride, count as an atom's unless the density has a maximum there.", "The values leave out spin–orbit coupling."], "structure": {"cell": {"a": 10.159, "b": 3.183, "c": 8.451, "beta": 114.08}, "sites": [["Sc", "4i", 0.0022, 0, 0.2158], ["Hf", "4i", 0.3451, 0, 0.4371], ["Ag", "4i", 0.3145, 0, 0.9025]], "relaxed_in": "r²SCAN", "starting_structure": "a calculated one from the Alexandria database"}, "values": {"mean_charges_e": {"Sc": 1.38, "Hf": -0.28, "Ag": -1.1}, "mean_basin_volumes_Å3": {"Sc": 12.6, "Hf": 25.0, "Ag": 24.8}}, "ground_state": {"method": "r²SCAN", "program": "our DFT code", "energy_above_hull_meV_per_atom": 74, "magnetic_order": "none"}, "run_times": {"this_property": ["Our DFT code, r²SCAN single point with Bader charges (6 atoms, 735 k-points): 51 s on 4 vCPUs (Intel Xeon)."]}}